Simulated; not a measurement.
{"formula": "Rh2IrGe4", "space_group": "C2/m", "property": "optical response and colour of a metal", "method": {"name": "r²SCAN", "program": "dft", "known_error": "In our tests on 21 metals, its reflectance near 633 nm missed the measured one by 4 percentage points in the median, but by 19 to 28 in copper, TiN and AuAl₂, and in an earlier test by 38 in VN."}, "notes": ["The spectrum is that of independent particles, without local fields or spin–orbit coupling. The free electrons' damping isn't calculated, but taken as 0.1 eV. The transitions between bands are smeared by 0.1 eV, and their lifetimes, which would smooth peaks and dips, are left out.", "A reflectance is a flat surface's at normal incidence, and the colour is that of its mirror reflection in daylight. They and ε are means over polarisations. The film is free-standing and has that mean ε, and the sunlight is AM1.5G. The sphere is far smaller than the wavelength, and a value for a range is a mean over photon energy.", "The lowest plasmon is taken as the first energy at which ε₁ rises through zero with an ε₂ under 2, or under 5 if that zero is sharp. The strongest peak of energy loss can lie far higher. Over 8 eV ε₁ often grazes zero, so the plasmon can be many eV wide, and another zero could have counted. Its energy hasn't been tested against measurement."], "structure": {"cell": {"a": 12.322, "b": 3.447, "c": 6.276, "beta": 114.56}, "sites": [["Rh", "4i", 0.2551, 0, 0.3066], ["Ir", "2a", 0, 0, 0], ["Ge", "4i", 0.1573, 0, 0.8517], ["Ge", "4i", 0.4012, 0, 0.6997]], "relaxed_in": "r²SCAN", "starting_structure": "a calculated one from the Alexandria database"}, "values": {"unscreened_plasma_energy_of_free_electrons_eV": 3.92, "least_unscreened_plasma_energy_over_polarisations_eV": 2.69, "polarisation_of_plasmon_and_onset": "in the direction in which the crystal conducts best", "lowest_plasmon_eV": 19.6, "interband_onset_eV": null, "reflectance_percent": {"450 nm": 46, "550 nm": 49, "633 nm": 48, "650 nm": 48}, "permittivity_at_633_nm": {"ε1": 8.9, "ε2": 18}, "interband_ε2": {"0.5 eV": 22, "0.75 eV": 13, "1 eV": 10, "1.25 eV": 9.6, "1.5 eV": 14, "2 eV": 17, "3 eV": 14, "5 eV": 12}, "colour_CIELAB": {"L*": 75, "a*": 0, "b*": 3, "C*": 3}, "sunlight_absorbed_by_an_opaque_piece_percent": 52, "daylight_through_a_10_nm_film_percent": 26, "width_of_hyperbolic_range_eV": 0.0, "absorption_of_a_small_sphere_in_water_um2_per_um3": {"400 to 700 nm": 12, "700 to 1350 nm": 5.0}, "mean_interband_ε2_from_800_to_2500_nm": 13}, "ground_state": {"method": "r²SCAN", "program": "dft", "energy_above_hull_meV_per_atom": 53, "magnetic_order": "none"}, "notes_on_the_results": {"notes": ["The free electrons' plasma energy is 3.92 eV (5.5 along b, 3.0 at 26° from a and 2.7 at 51° from c). The plasmon is given for light polarised in the direction in which the crystal conducts best. That polarisation's ε₁ first rises through zero at 1.22 eV, but with an ε₂ of 11 that is too damped to count as a plasmon. The lowest zero that is sharp, or has little loss, is the plasmon at 19.60 eV.", "Up to 8 eV, the mean ε₂ of the transitions between bands has a local peak of 19 at 1.8 eV. For light polarised in the direction in which the crystal conducts best, the ε₂ of the transitions between bands is already over 1 at 0.3 eV, the lowest energy that is looked at, so no onset is given. A clear window, in which it stays under 1 just above the plasmon, is looked for only where the plasmon lies under 5 eV.", "At 633 nm, by axis, ε is 0.82 + 21i along b, 12 + 19i at 12° from c and 14 + 13i at 36° from a. Depending on the polarisation, the reflectance runs from 42 to 54%, a contrast of 11 points by the unrounded values.", "The absorption of a small sphere of it in water has no strong, clear peak between 0.5 and 5 eV, but rises to 42 μm² per μm³ by 5 eV. The sphere's plasmon needs ε₁ near −3.5 and a small ε₂.", "From 4.35 eV to 5.18 eV, ε₁ is negative for one polarisation and positive for another, and that is the widest of several such stretches. But to count as hyperbolic it has to be larger in size than ε₂ in both, and no such range is 0.05 eV wide. Within that stretch it comes nearest at 5.05 eV, where ε is −1.3 + 12i nearly perpendicular to the ab plane and 1.5 + 13i at 6° from a."]}, "run_times": {"this_property": ["r²SCAN single point with independent-particle optics (7 atoms, 525 k-points, 107 bands, k·p interpolation between the k-points): 66 s on 4 vCPUs (AMD EPYC)."]}}